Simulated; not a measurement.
{"formula": "TlCl", "space_group": "Pm-3m", "property": "the electronic permittivity and Born charges in a chosen functional, on the same structure", "method": {"name": "the electrons' response, starting from the crystal as relaxed in r²SCAN+rVV10", "program": "our DFT code", "settings": {"functional": "r2scan"}, "run_in": "r²SCAN", "as_run": ["Our DFT code calculated the response to a field by perturbation theory in r²SCAN, on the structure from r²SCAN+rVV10."], "by_quantity": ["birefringence: r²SCAN, on the structure from r²SCAN+rVV10, of the electrons alone, at long wavelengths; in size", "electronic permittivity: r²SCAN, on the structure from r²SCAN+rVV10", "refractive index: r²SCAN, on the structure from r²SCAN+rVV10, of the electrons alone, at long wavelengths"], "in_general": "Perturbation theory in the chosen functional, with no U, gives the electrons' response to a uniform field, with local fields and exchange and correlation. The structure and magnetic order stay the ground state's, so a difference between functionals is the electrons' alone. Against about 20 crystals' measurements, the mean permittivity in PBEsol was typically 10% high, in r²SCAN 4% high and in HSE06 2% off, more at narrow gaps. Our DFT code, or in a repeat VASP, gives the permittivity and the Born charges, and our own scripts impose the crystal's symmetry and the charges' sum rule, and take square roots for the indices."}, "notes": ["Our DFT code calculated the response to a field by perturbation theory in r²SCAN, on the structure from r²SCAN+rVV10."], "values": {"electronic_permittivity_in_r²SCAN": 5.11, "refractive_index_in_r²SCAN": 2.262, "birefringence_in_r²SCAN": 0}, "structure": {"cell": {"a": 3.794}, "sites": [["Tl", "1a", 0, 0, 0], ["Cl", "1b", 0.5, 0.5, 0.5]], "relaxed_in": "r²SCAN+rVV10", "starting_structure": "a measured one from the Crystallography Open Database"}, "notes_on_the_results": {"notes": ["Electronic permittivity ε∞, with the ions held: 5.11. Well below the gap and above the vibrations, the mean gives a refractive index of 2.262.", "Born charges in e, as means over directions: Tl +2.07, Cl −2.07."]}, "run_times": {"this_calculation": ["Our DFT code, r²SCAN single point (2 atoms, 256 k-points): 1 s on 4 vCPUs (Intel Xeon).", "Our DFT code, r²SCAN DFPT permittivity and Born charges with their ground state (2 atoms, 256 k-points, 256-point k-mesh for the field's response in a reduced basis): 18 s on 4 vCPUs (AMD EPYC).", "Together these used 76 vCPU-seconds."]}}